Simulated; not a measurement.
{"formula": "PdGe", "space_group": "Pnma", "property": "vacancy", "of": {"defect": "Pd vacancy", "charge": 0}, "method": {"name": "r²SCAN supercell, relaxed in a fixed cell", "program": "dft", "known_error": "In 25 pure metals the vacancy's energy was 0.3 eV from the measured one on average and up to 1.1 eV off; no alloy or metallic compound was checked, and of magnetic compounds only two oxides, whose O vacancies were 0.3 and 0.9 eV too high."}, "notes": ["It is in a supercell of 64 atoms that repeats every 11.1 Å.", "In the compound the chemical potential of Pd is at most its element's, and wherever it is lower, the vacancy costs less by as much."], "values": {"formation_energy_with_its_atom_put_in_its_element_eV": 1.69, "the_same_with_no_atom_moved_eV": 1.95, "element_as": "fcc Pd (space group Fm-3m, ferromagnetic in r²SCAN, unlike the real metal; the moments lower it by about 10 meV per atom)", "change_of_net_moment_muB": 0.0}, "structure": {"cell": {"a": 5.764, "b": 3.572, "c": 6.27}, "sites": [["Pd", "4c", 0.0032, 0.25, 0.191], ["Ge", "4c", 0.1853, 0.25, 0.5786]], "relaxed_in": "r²SCAN", "starting_structure": "a measured one from the Crystallography Open Database"}, "ground_state": {"method": "r²SCAN", "program": "dft", "energy_above_hull_meV_per_atom": 0, "magnetic_order": "none"}, "notes_on_the_results": {"notes": ["Relaxing moves the nearest atoms: 6 Ge by 0.05 to 0.19 Å inwards; 4 Pd by under 0.01 Å on average.", "A learned potential (PET-OMat) gave DFT its first guess, and found no other low minimum by pushing the atoms around this vacancy."]}, "run_times": {"this_property": ["The learned potential PET-OMat, relaxations of a supercell with a vacancy (63 atoms, 1 defect position): 27 s on 16 vCPUs (AMD EPYC).", "r²SCAN relaxation in a fixed cell, 2 runs (16 k-points): 61 s (63 atoms, 5 steps) and 64 s (64 atoms, 4 steps) on 16 vCPUs (AMD EPYC).", "r²SCAN single point, 5 runs: from 13 s (8 atoms, 1,152 k-points) to 5.2 min (63 atoms, 144 k-points) on 16 vCPUs (AMD EPYC), summing to 9.4 min.", "r²SCAN single point (8 atoms, 128 k-points): 8 s on 4 vCPUs (AMD EPYC).", "Together these used 3.2 vCPU-hours.", "Its runs, timed or not, include those on the perfect crystal, but not any shared ones behind its element's energy."]}}